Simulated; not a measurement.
{"property": "core-level binding energies and their shifts (XPS)", "surface": "Ru(0001), with a quarter layer of O in hcp hollows (2×2)", "species": "AlMeCl2 (dichloro(methyl)aluminium), adsorbed whole. Its Al is bonded to 1 O of the surface; 2 of its Cl are each bonded to 1 Ru of the surface.", "structure_from": "r²SCAN+rVV10 in our DFT code relaxed it, after a search with a learned potential. It's the lowest structure found in which the adsorbate stays whole, and its reactions, which may lead lower, weren't searched for. In that functional it lies at -2.49 eV from the clean slab and the free adsorbate.", "series": ["Core levels after adsorption of the methylaluminium chlorides on Ru(0001), with a quarter layer of O in hcp hollows (2×2), changing the number of Cl", "Core levels after adsorption of compounds of Al on Ru(0001), with a quarter layer of O in hcp hollows (2×2), changing the ligands", "Core levels after adsorption of AlMeCl2 on the metals, nitrides and oxides that meet in selective deposition, changing the surface", "Core levels after adsorption of AlMeCl2 on Ru(0001), changing how the surface is ended"], "slab": "The slab was cut from the bulk crystal, with 4 atomic layers. The lowest 2 are held at the bulk's places. Here its cell has 64 Ru, 4 O, Al, C, 3 H and 2 Cl in all, on 1.01 nm², which makes 0.99 of the added species per nm².", "definition": "A binding energy is the energy that takes one electron out of that atom's core shell, with the other electrons relaxed and the nuclei held, as in the main line of an X-ray photoelectron spectrum (XPS). It counts from the Fermi level. For a shift from a gas, the clean face's work function is added. A shift is this line less the other, so that a positive one is a higher binding energy. Its initial-state part is the change in the depth of the shell's Kohn–Sham level without a hole, and its final-state part is the rest, which is negative where the hole is better screened. Satellites, multiplets and vibrations are left out.", "method": "Plane-wave PAW DFT in VASP 6.6.1, in r²SCAN, RPBE and PBEsol, all on that one structure, with a cutoff of 450 eV, real-space projectors, Gaussian smearing of 0.15 eV, a shifted 3×3 mesh, and the Coulomb kernel cut off across the vacuum. The PAW files are Ru, O, Al_GW, C, H and Cl_GW. Each energy is the difference of two self-consistent total energies, with and without the hole (ΔSCF). The hole is spherical and has no spin, and the rest of the core is frozen. The runs have no spin. The electron goes to the Fermi level. Our own classical correction, for a charge and its mirror image with the calculated dipole, takes out the repulsion of the hole's periodic images. Charges are Bader's, from critic2, and count the hole's own. They're only a rough guide to a shift, since a hole makes its atom's basin swell, and the border between two atoms of one element moves easily. So a species' gain of Bader electrons overstates what the hole draws from the slab, most of all where its atom is bonded to the surface. A bond here is a distance within about 0.4 Å of the sum of two covalent radii.", "scale": "The calculation gives only differences, so each functional is made to match one measured line of each element, which no shift depends on: Al 2p3/2 at 72.7 eV from the Fermi level in aluminium (as given by Preobrajenski et al., 2021); Cl 2p3/2 at 207.39 eV in HCl gas (as given by Beach, 1985); C 1s at 290.84 eV in CH4 gas (as given by Wang and Chong, 2025); Ru 3d5/2 at 280 eV from the Fermi level in ruthenium (as given by the X-Ray Data Booklet); O 1s at 539.9 eV in H2O gas (as given by Ozaki et al., 2016).", "known_errors": "Our lab check was on faces of metals, clean and with atoms or small molecules. r²SCAN missed 19 measured shifts of the substrate's own top atoms by 0.07 eV on average, or 20% of their mean size (RPBE by 0.06 eV and PBEsol by 0.06 eV), and by 0.1 at most, and had the right sign in 15 of the 15 of 0.2 eV or more. It missed 34 binding energies by 0.20 eV on average, or 0.05% (RPBE by 0.26 eV and PBEsol by 0.27 eV), and by 0.7 at most. In a change of those from one species or surface to another it missed by 0.29 eV, or 23% of the changes' mean size. That met our own marks. It had no case like this one, with such a species on this sort of substrate, so these values' errors may be larger. The scale of Al is set in a metallic crystal, and carries over to other materials less well. On such scales r²SCAN's binding energies of gases were off from measurements by -0.1 to +0.1 eV for Sn, -1.2 to -0.3 eV for Ti, -1.1 to -0.3 eV for Cr, +0.3 to +0.4 eV for Fe and +0.2 to +0.9 eV for Co (at most 0.3%), and no other element was tested. A distance between such a line and another element's has that error too, and shifts between like compounds should be surer. On the molecules by which we chose the PAW files, r²SCAN's shifts differed on average from those of all-electron PySCF, whose whole core relaxes, by 0.15 eV for Al (6%; 6 molecules; 0.09 eV in the final-state part alone), 0.09 eV for Cl (3%; 7 molecules; 0.03 eV in the final-state part alone), 0.05 eV for C (1%; 10 molecules; 0.03 eV in the final-state part alone), 0.34 eV for Ru (5%; 3 molecules; 0.07 eV in the final-state part alone) and 0.03 eV for O (2%; 8 molecules; 0.05 eV in the final-state part alone). In tests on Al, Cu or Ru, a line moved by 0.02 eV on average and 0.07 at most with the holes twice as far apart, at the same coverage (6 holes, in PBEsol); by 0.01 eV on average and 0.02 at most with a finer k-mesh (6 holes, in PBEsol); by 0.04 eV on average and 0.14 at most with a cutoff of 600 eV and exact projectors (6 holes, in r²SCAN). At the top of a tall species the holes' distance moved one by 0.11 eV. No thicker slab of a metal was tested. No shift of a surface species from a free molecule was checked against measurements, and such a one also has the error of the face's vacuum level. The lines are for this coverage, and include the field of the species in the other cells. In three PBEsol tests outside metals, a quarter of the coverage moved a line by 0.14 to 0.37 eV, or 14 to 27% of the species' change to the vacuum level. A line also depends on its structure: bonds 0.02 Å shorter moved one molecule's Hf 4f by 0.22 eV.", "substrate": {"about": "Its own lines are of a hole in a supercell of 96 atoms of the bulk crystal, at the slab's calculated lattice. The scales' crystals have lattices of their own, so even a pure metal's line can differ a little from the one that sets its scale.", "binding_energy_eV": {"Ru 3d5/2": {"r²SCAN": 279.99, "RPBE": 280.0, "PBEsol": 279.99}}, "clean_face's_work_function_eV": {"r²SCAN": 5.21, "RPBE": 5.02, "PBEsol": 5.3}, "work_function_with_the_species_in_r²SCAN_eV": 4.95}, "lines": [{"line": "Al 2p3/2", "atom": "Al1", "which_is": "Al in AlMeCl2, bonded to C and 2 Cl, and to O of the surface", "atoms_like_it_with_itself": 1, "bond_lengths_ang": {"C": [1.92], "Cl": [2.27, 2.27], "surface O": [1.77]}, "height_over_the_clean_face's_outermost_heavy_atom_ang": 1.7, "binding_energy_eV": {"r²SCAN": 74.19, "RPBE": 74.15, "PBEsol": 74.02}, "shifts": [{"from": "free AlMeCl2's Al bonded to C and 2 Cl", "eV": {"r²SCAN": -2.14, "RPBE": -2.19, "PBEsol": -2.07}, "initial-state_part_in_r²SCAN_eV": 0.07, "final-state_part_in_r²SCAN_eV": -2.21}], "in_r²SCAN": {"bader_charge_without_and_with_the_hole_e": [2.35, 2.45], "species'_gain_of_bader_electrons_with_the_hole": 0.5, "correction_for_the_hole's_images_already_included_eV": -0.08}}, {"line": "Cl 2p3/2", "atom": "Cl2", "which_is": "Cl in AlMeCl2, bonded to Al, and to Ru of the surface", "atoms_like_it_with_itself": 2, "bond_lengths_ang": {"Al": [2.27], "surface Ru": [2.65]}, "height_over_the_clean_face's_outermost_heavy_atom_ang": 1.4, "binding_energy_eV": {"r²SCAN": 198.83, "RPBE": 198.85, "PBEsol": 198.83}, "shifts": [{"from": "free AlMeCl2's Cl bonded to Al", "eV": {"r²SCAN": -1.86, "RPBE": -1.95, "PBEsol": -1.77}, "initial-state_part_in_r²SCAN_eV": 0.89, "final-state_part_in_r²SCAN_eV": -2.75}], "in_r²SCAN": {"bader_charge_without_and_with_the_hole_e": [-0.72, -0.08], "species'_gain_of_bader_electrons_with_the_hole": 0.37, "correction_for_the_hole's_images_already_included_eV": -0.05}}, {"line": "C 1s", "atom": "C3", "which_is": "C in AlMeCl2, bonded to 3 H and Al", "atoms_like_it_with_itself": 1, "bond_lengths_ang": {"H": [1.09, 1.09, 1.09], "Al": [1.92]}, "height_over_the_clean_face's_outermost_heavy_atom_ang": 3.4, "doubt": "With a hole in every cell the work function is under 2 eV, so the species probably draws too many electrons. In one such test, putting the holes twice as far apart cut those by 30%, and the line by 0.11 eV.", "binding_energy_eV": {"r²SCAN": 283.67, "RPBE": 283.85, "PBEsol": 283.77}, "shifts": [{"from": "free AlMeCl2's C bonded to 3 H and Al", "eV": {"r²SCAN": -1.49, "RPBE": -1.48, "PBEsol": -1.39}, "initial-state_part_in_r²SCAN_eV": -0.08, "final-state_part_in_r²SCAN_eV": -1.41}], "in_r²SCAN": {"bader_charge_without_and_with_the_hole_e": [-0.76, -1.36], "species'_gain_of_bader_electrons_with_the_hole": 0.34, "correction_for_the_hole's_images_already_included_eV": -0.4}}, {"line": "Ru 3d5/2", "atom": "Ru4", "which_is": "surface Ru bonded to 9 Ru, and to Cl of the species", "atoms_like_it_with_itself": 2, "bond_lengths_ang": {"Ru": "2.58 to 2.74", "species Cl": [2.64]}, "height_over_the_clean_face's_outermost_heavy_atom_ang": -1.2, "binding_energy_eV": {"r²SCAN": 279.6, "RPBE": 279.63, "PBEsol": 279.66}, "shifts": [{"from": "the substrate's own line", "eV": {"r²SCAN": -0.39, "RPBE": -0.36, "PBEsol": -0.33}, "initial-state_part_in_r²SCAN_eV": -0.34, "final-state_part_in_r²SCAN_eV": -0.05}], "in_r²SCAN": {"bader_charge_without_and_with_the_hole_e": [0.08, -0.2], "correction_for_the_hole's_images_already_included_eV": 0.0}}, {"line": "O 1s", "atom": "O5", "which_is": "surface O bonded to 3 Ru, and to Al of the species", "atoms_like_it_with_itself": 1, "bond_lengths_ang": {"Ru": [2.07, 2.07, 2.19], "species Al": [1.77]}, "height_over_the_clean_face's_outermost_heavy_atom_ang": 0.1, "binding_energy_eV": {"r²SCAN": 530.79, "RPBE": 530.82, "PBEsol": 531.06}, "in_r²SCAN": {"bader_charge_without_and_with_the_hole_e": [-1.25, -0.84], "correction_for_the_hole's_images_already_included_eV": -0.01}}], "agreement_of_the_functionals": {"shifts_whose_sign_they_agree_on": 4, "shifts_whose_sign_they_disagree_on": 0, "their_mean_span": "0.11 eV, or 8% of the shifts' mean size"}, "clean_face's_top_atoms'_binding_energies_in_r²SCAN_eV": ["O bonded to 3 Ru, 0.0 Å deep: 530.12", "Ru bonded to O and 9 Ru, 1.1 Å deep: 280.10", "Ru bonded to 9 Ru, 1.2 Å deep: 279.49", "Ru bonded to 12 Ru, 3.2 Å deep: 280.20"], "structure": {"about": "In Å, with z along the outward normal. The atoms with lines are numbered, and the rest of the species and the slab's nearest atoms follow.", "cell_ang": [[10.788, 0.0, 0.0], [-5.394, 9.343, 0.0], [0.0, 0.0, 22.0]], "atoms": ["Al1 0.00 0.00 0.00", "Cl2 1.97 1.06 -0.33", "C3 0.00 -0.93 1.69", "Ru4 -2.66 0.83 -2.88", "O5 0.00 -0.81 -1.57", "H -0.03 -0.23 2.53", "H 0.90 -1.54 1.80", "H -0.87 -1.59 1.77", "Cl -1.97 1.06 -0.33", "Ru 1.44 -1.57 -2.86", "Ru -1.43 -1.57 -2.87", "Ru 0.00 0.91 -2.94", "Ru -1.34 1.63 -4.95", "Ru -2.70 -0.74 -4.93", "Ru -4.06 1.62 -4.91", "Ru 2.66 0.83 -2.88", "Ru -1.25 3.14 -2.85", "Ru -3.96 -1.55 -2.84", "Ru -4.12 3.13 -2.84", "Ru -5.39 0.92 -2.83", "O -2.68 3.96 -1.73", "O 2.69 3.96 -1.73", "Ru 0.00 -3.83 -2.94", "Ru 1.26 3.14 -2.86", "O -5.39 -0.74 -1.72", "Ru 0.01 -0.73 -4.99"]}, "run_times": ["the ground state of a slab in VASP, in PBEsol and then RPBE and then r²SCAN (75 atoms): 1,878 s on 16 vCPUs (Intel Xeon).", "a core hole of a slab in VASP, in PBEsol and then RPBE and then r²SCAN, 5 runs (75 atoms): 1,645 to 3,063 s each on 16 vCPUs (AMD EPYC, Intel Xeon)."]}